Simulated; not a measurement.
{"formula": "Cu5Si2", "space_group": "Cmcm", "property": "electric field gradients and quadrupole couplings", "method": {"name": "r²SCAN", "program": "dft", "known_error": "In our tests on 74 crystals, 83 quadrupole couplings of various elements lay typically 10% from the measured ones, and within 25% four times in five, though small ones can be far off."}, "caution": "Some of these results are doubtful; see the notes after them.", "structure": {"cell": {"a": 3.613, "b": 26.936, "c": 3.593}, "sites": [["Cu", "4c", 0, 0.034, 0.25], ["Cu", "4c", 0, 0.2499, 0.25], ["Cu", "4c", 0, 0.466, 0.25], ["Cu", "4c", 0, 0.6013, 0.25], ["Cu", "4c", 0, 0.818, 0.25], ["Si", "4c", 0, 0.6874, 0.25], ["Si", "4c", 0, 0.9049, 0.25]], "relaxed_in": "r²SCAN", "starting_structure": "a calculated one from the Alexandria database"}, "values": {"sites": null}, "ground_state": {"method": "r²SCAN", "program": "dft", "energy_above_hull_meV_per_atom": 117, "magnetic_order": "none"}, "notes_on_the_results": {"notes": ["The gradients are for atoms at rest. Vzz is the tensor's principal value of largest size, in 10²¹ V/m², and η its asymmetry. C_Q is the size of eQVzz/h, for ⁶³Cu, which has spin 3/2 and Q = −220 mb (Stone, IAEA, INDC(NDS)-0833, 2021). A site's number counts its element's sites in the structure's order. None is given as a value, since a gradient at Cu didn't settle.", "At Cu1, Vzz = −1.15 along a and η = 0.47, so ⁶³Cu has C_Q = 6.10 MHz and its NQR line at 3.16 MHz.", "The gradient at Cu2 didn't settle, since its Vzz of about +0.14 changes by 0.17 on a coarser mesh of k-points.", "At Cu3, Vzz = −1.17 along c and η = 0.60, so ⁶³Cu has C_Q = 6.22 MHz and its NQR line at 3.29 MHz. A coarser mesh of k-points changes it by 10%.", "At Cu4, Vzz = −2.95 along b (towards a neighbouring Si) and η = 0.01, so ⁶³Cu has C_Q = 15.7 MHz and its NQR line at 7.84 MHz.", "At Cu5, Vzz = −1.88 along b (towards a neighbouring Si) and η = 0.04, so ⁶³Cu has C_Q = 9.98 MHz and its NQR line at 4.99 MHz. A coarser mesh of k-points changes it by 7%.", "By Löwdin's projections, Cu3's d orbitals hold 9.75 electrons, and dxy + dx²−y² − (dxz + dyz)/2 − dz² is −0.04, with z along the axis of Vzz; Cu4's d orbitals hold 9.69 electrons, and dxy + dx²−y² − (dxz + dyz)/2 − dz² is 0.00, with z along the axis of Vzz; Cu5's d orbitals hold 9.70 electrons, and dxy + dx²−y² − (dxz + dyz)/2 − dz² is −0.01, with z along the axis of Vzz. These counts move charge from anions to cations, so they compare only between sites with like neighbours, and to about 0.03 electron. A positive imbalance makes Vzz more positive, but uneven p orbitals, which aren't counted, often outweigh it.", "Vzz at other sites: Si1 −2.40, Si2 −1.94.", "At another element's site that isn't called unsure, a coarser mesh of k-points may change the gradient by up to a quarter, or by 0.04 × 10²¹ V/m² where it is small."]}, "run_times": {"this_property": ["r²SCAN single point with electric field gradients, 2 runs (14 atoms): 16 s (504 k-points) and 26 s (1,120 k-points) on 16 vCPUs (AMD EPYC).", "r²SCAN single point (14 atoms, 630 k-points): 26 s on 16 vCPUs (AMD EPYC).", "Together these used 18 vCPU-minutes."]}}